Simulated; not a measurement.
{"formula": "La3Mg4Ir4", "space_group": "Immm", "property": "optical response and colour of a metal", "method": {"name": "r²SCAN", "program": "dft", "known_error": "In our tests on 21 metals, its reflectance near 633 nm missed the measured one by 4 percentage points in the median, but by 19 to 28 in copper, TiN and AuAl₂, and in an earlier test by 38 in VN."}, "notes": ["The spectrum is that of independent particles, without local fields or spin–orbit coupling. The free electrons' damping isn't calculated, but taken as 0.1 eV. The transitions between bands are smeared by 0.1 eV, and their lifetimes, which would smooth peaks and dips, are left out.", "A reflectance is a flat surface's at normal incidence, and the colour is that of its mirror reflection in daylight. They and ε are means over polarisations. The film is free-standing and has that mean ε, and the sunlight is AM1.5G. The sphere is far smaller than the wavelength, and a value for a range is a mean over photon energy.", "r²SCAN misplaces the f levels of La, so the transitions from or to them are unreliable.", "The lowest plasmon is taken as the first energy at which ε₁ rises through zero with an ε₂ under 2, or under 5 if that zero is sharp. The strongest peak of energy loss can lie far higher. Over 8 eV ε₁ often grazes zero, so the plasmon can be many eV wide, and another zero could have counted. Its energy hasn't been tested against measurement."], "structure": {"cell": {"a": 4.117, "b": 7.89, "c": 14.529}, "sites": [["La", "2a", 0, 0, 0], ["La", "4j", 0.5, 0, 0.3831], ["Mg", "8l", 0, 0.31, 0.3244], ["Ir", "4h", 0, 0.1923, 0.5], ["Ir", "4i", 0, 0, 0.2311]], "relaxed_in": "r²SCAN", "starting_structure": "a calculated one from the Alexandria database"}, "values": {"unscreened_plasma_energy_of_free_electrons_eV": 3.42, "least_unscreened_plasma_energy_over_polarisations_eV": 2.93, "polarisation_of_plasmon_and_onset": "along b", "lowest_plasmon_eV": 9.15, "interband_onset_eV": null, "reflectance_percent": {"450 nm": 55, "550 nm": 58, "633 nm": 60, "650 nm": 60}, "permittivity_at_633_nm": {"ε1": -1.3, "ε2": 27}, "interband_ε2": {"0.5 eV": 48, "0.75 eV": 40, "1 eV": 32, "1.25 eV": 26, "1.5 eV": 31, "2 eV": 26, "3 eV": 15, "5 eV": 6.7}, "plasmonic_quality_−ε1/ε2_at_633_nm": 0.05, "colour_CIELAB": {"L*": 81, "a*": 1, "b*": 3, "C*": 3}, "sunlight_absorbed_by_an_opaque_piece_percent": 41, "daylight_through_a_10_nm_film_percent": 20, "width_of_hyperbolic_range_eV": 0.0, "absorption_of_a_small_sphere_in_water_um2_per_um3": {"400 to 700 nm": 14, "700 to 1350 nm": 4.3}, "mean_interband_ε2_from_800_to_2500_nm": 34}, "ground_state": {"method": "r²SCAN", "program": "dft", "energy_above_hull_meV_per_atom": 61, "magnetic_order": "none"}, "notes_on_the_results": {"notes": ["The free electrons' plasma energy is 3.42 eV (3.6 along a, 3.7 along b and 2.9 along c). The plasmon is given for light polarised along b, where the crystal conducts best. That polarisation's ε₁ first rises through zero at 1.19 eV, but with an ε₂ of 27 that is too damped to count as a plasmon. The lowest zero that is sharp, or has little loss, is the plasmon at 9.15 eV.", "For light polarised along b, the ε₂ of the transitions between bands is already over 1 at 0.3 eV, the lowest energy that is looked at, so no onset is given. A clear window, in which it stays under 1 just above the plasmon, is looked for only where the plasmon lies under 5 eV.", "At 633 nm, by axis, ε is 3.8 + 32i along a, −6.7 + 21i along b and −0.96 + 27i along c. Depending on the polarisation, it reflects 59% along a, 61% along b and 59% along c, a contrast of 2 points.", "The absorption of a small sphere of it in water has no strong, clear peak between 0.5 and 5 eV, but rises to 80 μm² per μm³ by 5 eV. The sphere's plasmon needs ε₁ near −3.5 and a small ε₂.", "From 0.42 eV to 1.19 eV, ε₁ is negative for one polarisation and positive for another, and that is the widest of several such stretches. But to count as hyperbolic it has to be larger in size than ε₂ in both, and no such range is 0.05 eV wide. Within that stretch it comes nearest at 0.64 eV, where ε is −2.2 + 49i along a, −22 + 52i along b and 17 + 43i along c."]}, "run_times": {"this_property": ["r²SCAN single point with independent-particle optics (11 atoms, 288 k-points, 144-point k-mesh for the optics, 196 bands, k·p interpolation between the k-points): 2.0 min on 4 vCPUs (AMD EPYC)."]}}